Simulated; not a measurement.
{"series": "SiClOC(CH3)(CHC(CH3)(O))*, on the clean faces of conductors", "what_changes": "the face", "about": "These values are gathered from the members' own records, and the series may have further members that aren't given here. A pair of members is compared in the methods that have both. The methods disagree on it if two put it in opposite orders, each by more than any stated margin, and it's otherwise too close to tell if one is within that margin. Signs are counted likewise. A percentage is null where the mean size is within the margin. Agreement between methods doesn't show that they're right.", "quantities": [{"quantity": "the energy of 5 CH4(g) + 2 H2O(g) + SiH4(g) + HCl(g) → SiClOC(CH3)(CHC(CH3)(O))* + 11 H2(g), in eV", "methods_and_checks": ["Plane-wave PAW DFT. rev-vdW-DF2 made the structures and vibrations, from starts that learned potentials proposed, and r²SCAN+rVV10, optB88-vdW and RPBE are single points on those structures. optB88-vdW is close kin to rev-vdW-DF2, so their agreement shows little, and RPBE has no dispersion, so it binds large fragments too weakly. A star marks what is adsorbed. Each fragment is alone in its cell on a clean face, where a film that grows is crowded and rough. Energies are electronic, with no zero-point energy unless they say so. Against 9 binding energies of H, O and small molecules on Ru, Rh and Ir, derived from measurements, the mean absolute error was 0.33 eV (29% of the mean size) in rev-vdW-DF2, 0.49 (43%) in r²SCAN+rVV10, 0.33 (29%) in optB88-vdW and 0.29 (25%) in RPBE. In rev-vdW-DF2, all of them were too strong. RPBE's error is mostly that of NH₃ and two alkanes, which it binds too weakly or not at all. In rev-vdW-DF2, 7 differences between them of over 0.2 eV (0.61 on average) were 25% off, and 100% had the right sign. So rev-vdW-DF2 missed our pass mark (0.2 eV and 25%, with differences under 50% off and 85% right in sign). Trends between faces are barely tested. No measured case had a halogen, a precursor or a large ligand, or was on Mo or a compound."], "members": [{"member": "CoSi(100)", "rev-vdW-DF2": 1.74, "r²SCAN+rVV10": 2.12, "optB88-vdW": 1.7, "RPBE": 4.93}, {"member": "CoSi₂(110)", "rev-vdW-DF2": 2.0, "r²SCAN+rVV10": 2.41, "optB88-vdW": 1.85, "RPBE": 4.86}, {"member": "CoSi₂(111)", "rev-vdW-DF2": 2.39, "r²SCAN+rVV10": 2.63, "optB88-vdW": 2.33, "RPBE": 5.27}, {"member": "CsCl-type RuSi(110)", "rev-vdW-DF2": 2.39, "r²SCAN+rVV10": 3.03, "optB88-vdW": 2.28, "RPBE": 5.41}, {"member": "IrSi(011)", "rev-vdW-DF2": 0.8, "r²SCAN+rVV10": 0.99, "optB88-vdW": 0.69, "RPBE": 3.67}, {"member": "MnP-type RhSi(011)", "rev-vdW-DF2": 1.13, "r²SCAN+rVV10": 1.51, "optB88-vdW": 0.95, "RPBE": 3.98}, {"member": "NiSi(010)", "rev-vdW-DF2": 0.91, "r²SCAN+rVV10": 1.12, "optB88-vdW": 0.86, "RPBE": 3.97}, {"member": "NiSi(111)", "rev-vdW-DF2": 1.71, "r²SCAN+rVV10": 2.0, "optB88-vdW": 1.55, "RPBE": 4.65}, {"member": "NiSi₂(111)", "rev-vdW-DF2": 2.4, "r²SCAN+rVV10": 2.82, "optB88-vdW": 2.17, "RPBE": 5.07}, {"member": "PtSi(011)", "rev-vdW-DF2": 1.46, "r²SCAN+rVV10": 1.63, "optB88-vdW": 1.27, "RPBE": 4.06}, {"member": "ScSi(010)", "rev-vdW-DF2": 0.67, "r²SCAN+rVV10": 1.33, "optB88-vdW": 0.35, "RPBE": 3.62}], "agreement": {"margin": 0.05, "all methods but RPBE": {"on_each_member's_sign": {"agree": 11, "disagree": 0}, "on_each_pair's_order": {"agree": 49, "disagree": 3, "too_close_to_tell": 3}}, "all methods": {"on_each_member's_sign": {"agree": 11, "disagree": 0}, "on_each_pair's_order": {"agree": 47, "disagree": 4, "too_close_to_tell": 4}}, "r²SCAN+rVV10 against rev-vdW-DF2": {"on_each_member's_sign": {"agree": 11, "disagree": 0}, "on_each_pair's_order": {"agree": 49, "disagree": 2, "too_close_to_tell": 4}, "mean_difference": 0.363, "mean_absolute_difference_as_percent_of_the_mean_size": 22.7, "mean_absolute_difference_in_changes_between_members_as_percent_of_their_mean_size": 24.7}, "optB88-vdW against rev-vdW-DF2": {"on_each_member's_sign": {"agree": 11, "disagree": 0}, "on_each_pair's_order": {"agree": 51, "disagree": 0, "too_close_to_tell": 4}, "mean_difference": -0.145, "mean_absolute_difference_as_percent_of_the_mean_size": 9.1, "mean_absolute_difference_in_changes_between_members_as_percent_of_their_mean_size": 12.6}, "RPBE against rev-vdW-DF2": {"on_each_member's_sign": {"agree": 11, "disagree": 0}, "on_each_pair's_order": {"agree": 48, "disagree": 1, "too_close_to_tell": 6}, "mean_difference": 2.9, "mean_absolute_difference_as_percent_of_the_mean_size": 181.2, "mean_absolute_difference_in_changes_between_members_as_percent_of_their_mean_size": 24.5}}}]}